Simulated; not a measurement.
{"formula": "Sr4AgIn12", "space_group": "Im-3m", "property": "electric field gradients and quadrupole couplings", "method": {"name": "r²SCAN", "program": "dft", "known_error": "In our tests on 74 crystals, 83 quadrupole couplings of various elements lay typically 10% from the measured ones, and within 25% four times in five, though small ones can be far off."}, "notes": ["The gradients are for atoms at rest. Vzz is the tensor's principal value of largest size. A coupling is the size of eQVzz/h, for the isotope's tabulated quadrupole moment Q (Stone, IAEA, INDC(NDS)-0833, 2021). A site's number counts its element's sites in the structure's order.", "Spin–orbit coupling is left out, which can move the gradients at and beside In. In our tests it moved some heavy elements' by next to nothing, and Bi's in Bi₂Se₃ by over half."], "caution": "Some of these results are doubtful; see the notes after them.", "values": {"sites": {"Sr": {"Vzz_1e21_V_per_m2": 2.72, "asymmetry": 0.0, "isotope": "87Sr", "quadrupole_coupling_size_MHz": 20.1, "highest_NQR_line_MHz": 3.34}, "Ag": {"Vzz_1e21_V_per_m2": 0.0}, "In1": {"Vzz_1e21_V_per_m2": 5.49, "asymmetry": 0.0, "Vzz_axis": "along ⟨100⟩", "isotope": "115In", "quadrupole_coupling_size_MHz": 103, "highest_NQR_line_MHz": 17.1}, "In2": {"Vzz_1e21_V_per_m2": 3.21, "asymmetry": 0.0, "Vzz_axis": "along ⟨100⟩ (towards a neighbouring Ag)", "isotope": "115In", "quadrupole_coupling_size_MHz": 59.9, "highest_NQR_line_MHz": 9.98}}}, "structure": {"cell": {"a": 9.788}, "sites": [["Sr", "8c", 0.25, 0.25, 0.25], ["Ag", "2a", 0, 0, 0], ["In", "12d", 0.25, 0, 0.5], ["In", "12e", 0.294, 0, 0]], "relaxed_in": "r²SCAN", "starting_structure": "a calculated one from the Alexandria database"}, "ground_state": {"method": "r²SCAN", "program": "dft", "energy_above_hull_meV_per_atom": 66, "magnetic_order": "none"}, "notes_on_the_results": {"notes": ["At In2, a coarser mesh of k-points changes the gradient by 13%.", "By Löwdin's projections, In1's p orbital along the axis of Vzz holds 0.56 electrons, and the two across it 0.68 each on average; In2's p orbital along the axis of Vzz holds 0.64 electrons, and the two across it 0.67 each on average. These counts move charge from anions to cations, so they compare only between sites with like neighbours, and to about 0.03 electron. In our tests an imbalance of under 0.2 electron followed the gradient poorly.", "At Sr, a coarser mesh of k-points may change the gradient by up to a quarter, or by 0.04 × 10²¹ V/m² where it is small."]}, "run_times": {"this_property": ["r²SCAN single point with electric field gradients (17 atoms, 8×8×8 k-mesh): 14 s on 16 vCPUs (Intel Xeon).", "r²SCAN single point with electric field gradients (17 atoms, 6×6×6 k-mesh): 25 s on 4 vCPUs (AMD EPYC).", "r²SCAN single point (17 atoms, 6×6×6 k-mesh): 31 s on 4 vCPUs (AMD EPYC).", "Together these used 7.5 vCPU-minutes."]}}